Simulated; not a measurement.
{"property": "capture of carriers at a defect's level", "host": "α-quartz SiO₂", "formula": "SiO2", "space_group": "P3_221", "defect": "C on a site of O next to C on a site of O", "symbol": "C_O–C_O", "level": "(-1/-2)", "method": "Every value is calculated by DFT, and not measured, in our plane-wave PAW DFT code. Each is under its method's name: the screened hybrid HSE06; DD-r²SCAN, which is r²SCAN with a share of 1/ε∞ = 0.417 of unscreened exact exchange; the middle-range hybrid HISS; or plain r²SCAN, whose gap is too narrow. The cell has 144 sites, on r²SCAN's lattice, with one mean-value k-point and smooth cutoffs centred on 510 eV (HSE06 and HISS) and 540 eV (DD-r²SCAN and r²SCAN). Each charge's start came from a search of many sites, shapes and spins in r²SCAN and HSE06, on an earlier build. HSE06 relaxed those starts. To find two states that a downhill path joins, one charge's structure is then given the other charge and relaxed. Each method relaxed both states at those spins, and followed each along the line through the minima, with closed shells kept unpolarised. Lower electronic states were searched for at both minima's structures, and not at the other points. The points take a looser SCF tolerance than the default, which moved a test's energy by under 0.2 meV. Where the carrier leaves its orbital on the defect, the difference of the two curves is extended as a straight line. Levels have Kumagai and Oba's correction (Phys. Rev. B 89, 195205), and count from that method's own band edges. The ions beyond the cell are added, as a second vibration that a point charge displaces, to the relaxation energies, Huang–Rhys factors, light, barriers and cross-sections. Cross-sections follow Alkauskas, Yan and Van de Walle (Phys. Rev. B 90, 075202), on each method's anharmonic curves. All take HSE06's electron–phonon coupling with the bands within 26 meV of the edge, uncorrected for the cell's charge, and a point charge's Sommerfeld factor at HSE06's harmonic mean mass. That analysis is by our own code. There is no spin–orbit coupling, dispersion term, vibrational entropy or narrowing of the gap by vibrations.", "lab_check": {"result": "This kind missed most of the marks that were set before it was compared with measurements. Only its levels passed. The figures are HSE06's, mostly for Si, Ge and GaN, and no gate oxide or silicon nitride was checked.", "levels": "Passed in HSE06 and DD-r²SCAN, and missed in the other two. 55 of 57 were found, and missed by 0.13 eV on average (10% of the gap), and by up to 0.67. DD-r²SCAN's missed by 0.13, HISS's by 0.18 and r²SCAN's by 0.28. Differences within a host missed by 0.14 eV, which is 90% of their mean size, though those over 0.2 eV had the right sign in 93% of pairs. The only three in oxides (Ga₂O₃ and ZnO) were all about 0.4 eV too shallow (34 to 71% of their depth). HSE06's gaps of GaN and AlN are 8% too narrow, and the other hybrids' 5 to 16% too wide. Oxides' gaps may be further off.", "relaxation_energies": "Missed. 20 were too large by 0.17 eV on average (53% of the measured mean), as an offset and not a factor, and the other hybrids' were larger still. In GaN about 0.07 eV of that comes from how the measured ones are defined. Changes within a host were good to 28%, and those over 0.1 eV had the right sign in 96% of pairs. Ten phonon energies were 37% too low, largely as they leave out the ions beyond the cell.", "light": "Missed. All 16 energies were too low, by 0.45 eV on average (17%; DD-r²SCAN's missed by 12% and HISS's by 11%) and by up to 1.3 in ZnO, though changes over 0.2 eV within a host all had the right sign. Ten widths in GaN were within 11% on average, but their order was unreliable.", "cross_sections": "Missed badly. 30 of 44 got a value. The 16 that release under three times their relaxation energy were off by a median factor of 10, and by up to 10⁵. The other 14 were off by a median factor of about 6,000, and by up to 10¹⁰ or more, nearly all too low, as were all 7 at attractive centres.", "barriers": "Missed. The cross-sections' own had a value for only 11, which missed by 0.02 eV on average, or as much as their size. Of the 16 classical barriers on the curves, 8 were under 0.1 eV, and the rest were 0.12 to 2.3 eV. So a high barrier or a small cross-section here doesn't show that the real capture is slow."}, "known_error": "A random sample, of 69 levels of 25 defects, was repeated in HSE06 in a cell about twice as large, at one k-point. In gaps over 2 eV the levels moved by 0.3% of the gap on average, the relaxation energies by 1.5% of their mean and the barriers by 5% of theirs. In narrower gaps those were 1.3%, 7% and 27%, the last mostly in a few cases. Cross-sections typically moved under twofold, but at worst by over 10⁵ (in Ge). By the later, fuller set of those repeats, about one in nine distances between the minima, and one in seven Huang–Rhys factors, moved by 10% or more. Searching 26 crossings in all coordinates changed their barriers by about 20% of their mean, and lowered 5 by over 0.1 eV. In a small cell, VASP's HSE06 repeated 172 sums of the two relaxation energies to 0.3% of their mean in the wider gaps, and to 0.5% in the narrower. In one more it ended in another electronic state, and was 55% higher. A barrier that rests on an extended curve is rough. Searching 61 defects again, with three times the random moves, found a lower state at 7 of their 183 stable charges (4%).", "definitions": "Q is the mass-weighted distance along the straight line from the higher charge's minimum (x = 0) to the lower's (x = 1). A charge's relaxation energy is its energy at the other's structure above its own minimum. Its phonon energy is from the cell's curvature along Q about that minimum, and its Huang–Rhys factor counts the phonons in its relaxation. A barrier on the curves is the least classical energy at which the two states meet, with the carrier at its band's edge. Tunnelling or a crossing off the line can make a real activation energy far lower, and a repulsive centre's field adds to it. Marcus's is (released − λ)²/4λ, for the mean relaxation energy λ, where the two are within twofold. A capture is inverted if it releases more than the final charge's relaxation energy. Light's energies are vertical ones, between the level and that band's edge. They're given where they lie in the gap and both charges keep the carrier on the defect, and don't show that it glows. A width is at half height, for a Gaussian. It takes one vibration along the line for all those in the cell, and so is narrower than they would give wherever soft and stiff ones both take part. A cross-section is for direct capture by many phonons alone, into one final structure, and is the coefficient over √(3kT/m), with the density-of-states mass. It leaves out capture through excited or hydrogen-like states, other vibrations, Auger capture and light, so a real one can be far larger. The carrier is taken to be in its band, though many oxides trap holes by themselves. A host's atom between the sites, with an empty site beside it, has sometimes just swung aside by about 1 Å, with its bonds whole. A small v is a vacancy.", "notes_with_values_in_HSE06_unless_they_name_another_method": ["Some of these results are doubtful; see the notes after them."], "band_gap_eV": {"HSE06": 7.82, "DD-r²SCAN": 10.58, "HISS": 8.97, "r²SCAN": 6.61}, "level_above_valence_band_eV": {"HSE06": 6.48, "DD-r²SCAN": 8.41, "HISS": 7.32, "r²SCAN": 5.65}, "distance_between_the_minima_u½Å": {"HSE06": 3.03, "DD-r²SCAN": 2.06, "HISS": 2.01, "r²SCAN": 2.74}, "longest_move_of_an_atom_Å": {"HSE06": 0.19, "DD-r²SCAN": 0.18, "HISS": 0.18, "r²SCAN": 0.18}, "part_of_each_relaxation_energy_from_ions_beyond_the_cell_eV": 0.33, "states": [{"charge": -1, "net_spin_μB": 1, "structure_in_HSE06": "One C lies 0.79 Å from a 2-fold site of O, with 1 C at 1.48 Å and 2 Si at 1.79 Å. One C lies between the sites, with 1 C at 1.48 Å and 2 Si at 1.81 Å. A 2-fold site of O is empty, 2.80 Å from the C and 1.33 Å from the C. Those two atoms are 1.48 Å apart.", "relaxation_energy_eV": {"HSE06": 1.09, "DD-r²SCAN": 1.12, "HISS": 1.12, "r²SCAN": 1.07}, "phonon_energy_meV": {"HSE06": 27, "DD-r²SCAN": 39, "HISS": 40, "r²SCAN": 29}, "Huang_Rhys_factor": {"HSE06": 31.0, "DD-r²SCAN": 23.0, "HISS": 22.0, "r²SCAN": 28.0}}, {"charge": -2, "net_spin_μB": 0, "structure_in_HSE06": "One C lies 0.76 Å from a 2-fold site of O, with 1 C at 1.56 Å and 2 Si at 1.75 to 1.76 Å. One C lies between the sites, with 1 C at 1.56 Å and 2 Si at 1.75 Å. A 2-fold site of O is empty, 2.83 Å from the C and 1.27 Å from the C. Those two atoms are 1.56 Å apart.", "relaxation_energy_eV": {"HSE06": 1.11, "DD-r²SCAN": 1.12, "HISS": 1.12, "r²SCAN": 1.09}, "phonon_energy_meV": {"HSE06": 27, "DD-r²SCAN": 40, "HISS": 41, "r²SCAN": 29}, "Huang_Rhys_factor": {"HSE06": 32.0, "DD-r²SCAN": 22.0, "HISS": 22.0, "r²SCAN": 29.0}}], "electron_capture": {"reaction": "C_O–C_O(-1) + e⁻ → C_O–C_O(-2)", "centre": "repulsive", "energy_released_eV": {"HSE06": 1.34, "DD-r²SCAN": 2.17, "HISS": 1.65, "r²SCAN": 0.96}, "barrier_on_the_curves_eV": {"HSE06": 0.01, "HISS": 0.07, "r²SCAN": 0.0}, "Marcus's_barrier_eV": {"HSE06": 0.01, "DD-r²SCAN": 0.24, "HISS": 0.06, "r²SCAN": 0.0}, "emitted_light_eV": {"HSE06": 0.23, "DD-r²SCAN": 1.05, "HISS": 0.53}, "its_width_at_0_K_eV": {"DD-r²SCAN": 0.63}, "absorbed_light_that_frees_the_carrier_eV": {"HSE06": 2.43, "DD-r²SCAN": 3.3, "HISS": 2.77, "r²SCAN": 2.03}, "doubts_on_the_cross_section": "The coupling along the line is very weak, as it is where symmetry forbids it, so other vibrations, or a band just past the edge, may carry the capture. A point charge overstates the repulsion of so heavy or weakly screened a carrier.", "direct_multiphonon_cross_section_at_300_K_cm²": {"HSE06": 1.1e-21, "DD-r²SCAN": 5.6e-24, "HISS": 1.6e-22, "r²SCAN": 9.8e-22}, "its_range_among_the_hybrids_in_decades": 2.3, "in_HSE06": {"coupling_eV_per_u½Å": 0.0017, "coupling_taken_at": "C_O–C_O(-2)", "Sommerfeld_factor_at_300_K": 3.5e-05, "coefficient_at_300_K_cm³_per_s": 1.8e-14, "cross_section_cm²": {"150 K": 4.7e-23, "450 K": 4.5e-21}, "its_activation_energy_near_300_K_eV": 0.1}}, "hole_capture": {"reaction": "C_O–C_O(-2) + h⁺ → C_O–C_O(-1)", "centre": "attractive", "energy_released_eV": {"HSE06": 6.48, "DD-r²SCAN": 8.41, "HISS": 7.32, "r²SCAN": 5.65}, "barrier_rests_on_an_extended_curve_in": "HSE06, DD-r²SCAN, HISS and r²SCAN", "barrier_on_the_curves_eV": {"HSE06": "over 2.5", "DD-r²SCAN": "over 2.5", "HISS": "over 2.5", "r²SCAN": "over 2.5"}, "Marcus's_barrier_eV": {"HSE06": "over 2.5", "DD-r²SCAN": "over 2.5", "HISS": "over 2.5", "r²SCAN": "over 2.5"}, "emitted_light_eV": {"HSE06": 5.39, "DD-r²SCAN": 7.28, "HISS": 6.21, "r²SCAN": 4.58}, "its_width_at_0_K_eV": {"HSE06": 0.58, "DD-r²SCAN": 0.63, "HISS": 0.63, "r²SCAN": 0.58}, "absorbed_light_that_frees_the_carrier_eV": {"HSE06": 7.59, "DD-r²SCAN": 9.53, "HISS": 8.44}, "doubts_on_the_cross_section": "In HSE06 the capture releases over three times its relaxation energy, where one vibration gives far too little, and other routes usually take over. An attractive centre often captures much faster through its hydrogen-like states.", "direct_multiphonon_cross_section_at_300_K_cm²": {"HSE06": "under 1e-24", "DD-r²SCAN": "under 1e-24", "HISS": "under 1e-24", "r²SCAN": "under 1e-24"}, "in_HSE06": {"coupling_eV_per_u½Å": 0.01, "coupling_taken_at": "C_O–C_O(-1)", "Sommerfeld_factor_at_300_K": 130.0}}, "agreement_between_methods": {"the_level_lies": {"in the gap's upper half": "HSE06, DD-r²SCAN, HISS and r²SCAN"}, "the_lower_barrier_on_the_curves_is": {"the electron's": "HSE06, DD-r²SCAN, HISS and r²SCAN"}, "the_electron's_capture_is": {"inverted": "HSE06, DD-r²SCAN and HISS", "not inverted": "r²SCAN"}, "the_hole's_capture_is": {"inverted": "HSE06, DD-r²SCAN, HISS and r²SCAN"}, "range_of_λ_among_the_hybrids_as_percent_of_its_mean": 2}, "atoms_in_HSE06": {"orbital_that_takes_the_carrier": "By Löwdin's projections at x = 0.5 and one k-point, which can make like atoms differ, it has 47% on C2 (mostly p), 22% on C1 (mostly p) and 6% on Si1 (mostly p), and 0% on the half of the atoms that is furthest from the defect.", "bonds_and_near_distances_that_change_most_Å_from_-1_to_-2": ["C1–C2 1.483 → 1.565", "Si1–C2 1.809 → 1.749", "Si2–C2 1.811 → 1.754", "Si3–C1 1.791 → 1.750", "O2–Si1 1.636 → 1.673", "Si4–C1 1.792 → 1.758"], "columns": "atom | place at x = 0, in Å from the defect's middle | move to x = 1, in Å | moments at x = 0 and 1, in μB | Bader charges likewise", "nearest_atoms": ["C1 | -0.74 -0.97 -0.74 | -0.05 -0.01 0.02 | 0.22 0.00 | -1.84 -2.10", "C2 | 0.00 0.10 -0.03 | 0.05 -0.01 0.07 | 0.40 0.00 | -1.71 -2.09", "Si1 | 1.38 1.10 -0.63 | 0.01 -0.07 0.07 | 0.07 0.00 | 3.22 3.18", "Si2 | -0.92 0.92 1.30 | 0.01 0.06 -0.09 | 0.06 0.00 | 3.22 3.20", "Si3 | -0.67 -2.67 -0.19 | 0.04 0.01 -0.07 | 0.06 0.00 | 3.22 3.19", "Si4 | -1.85 -0.67 -2.11 | -0.07 0.01 0.08 | 0.06 0.00 | 3.21 3.18", "O1 | 2.60 1.30 0.45 | 0.12 0.03 -0.05 | 0.02 0.00 | -1.68 -1.69", "O2 | 0.99 2.65 -0.98 | 0.09 -0.03 0.01 | 0.01 0.00 | -1.68 -1.68", "O3 | 0.74 -2.84 0.58 | 0.06 -0.08 -0.10 | 0.01 0.00 | -1.69 -1.70", "O4 | -1.74 -0.14 2.18 | -0.05 0.18 0.03 | 0.00 0.00 | -1.69 -1.70", "O5 | 5.25 0.92 0.48 | 0.10 -0.02 0.09 | 0.00 0.00 | -1.68 -1.68"]}, "curves_in_HSE06": {"columns": "x | Q in u½Å | the cell's energy in eV above its own minimum, of C_O–C_O(-1) | of C_O–C_O(-2). Brackets mark a point that the curve leaves out, as one charge's electrons are changing their state there or before it, and a dash one that wasn't obtained.", "points": ["-1.80 | -5.43 | 2.605 | (5.570)", "-1.33 | -4.01 | 1.405 | (4.104)", "-0.87 | -2.65 | 0.604 | 2.729", "-0.43 | -1.29 | 0.142 | 1.587", "0.00 | 0.00 | 0.000 | 0.782", "0.25 | 0.76 | 0.048 | 0.441", "0.50 | 1.51 | 0.192 | 0.196", "0.75 | 2.27 | 0.431 | 0.049", "1.00 | 3.03 | 0.760 | 0.000", "1.42 | 4.31 | (1.366) | 0.141", "1.87 | 5.66 | – | 0.602", "2.33 | 7.04 | – | 1.402", "2.80 | 8.48 | – | 2.603"]}, "host_crystal": {"primitive_cell_Å": ["4.9192 0.0000 0.0000", "-2.4596 4.2602 0.0000", "0.0000 0.0000 5.4160"], "supercell_matrix": [[-2, 1, 0], [-2, -3, 0], [2, 1, 2]], "nearest_image_Å": 13, "means_over_directions_in_r²SCAN": {"optical_permittivity": 2.4, "static_permittivity": 4.5, "mean_longitudinal_optical_phonon_meV": 124}, "masses_of_one_band_and_valley_in_HSE06": {"electron": {"density_of_states": 0.49, "harmonic_mean": 0.49}, "hole": {"density_of_states": 4.2, "harmonic_mean": 3.0}}}, "notes_on_the_results": {"notes_with_values_in_HSE06_unless_they_name_another_method": ["This C_O–C_O(-1) lies 0.75 eV above the lowest that was found at that charge, and so is metastable. The level between the two charges' lowest states is at 7.23 eV from the valence band's edge.", "In C_O–C_O(-1), C has left its site.", "In C_O–C_O(-2), C has left its site.", "A level that involves a strongly relaxed state can depend on the cell. "]}, "run_times": ["HSE06 relaxation and search for lower electronic states in our DFT code, 4 runs (144 atoms): 15 to 29 s each on one H100.", "HSE06 in our DFT code: both charges' relaxations, the points of both curves, and the searches for lower electronic states (144 atoms): 118 s on one H100.", "HSE06 relaxation of the perfect supercell, and band edges in the primitive cell, in our DFT code (144 atoms): 15 s on one H200.", "HSE06 electron–phonon couplings with the band edges in our DFT code (144 atoms): 103 s on one H100.", "DD-r²SCAN in our DFT code: both charges' relaxations, the points of both curves, and the searches for lower electronic states (144 atoms): 208 s on one H100.", "DD-r²SCAN relaxation of the perfect supercell, and band edges in the primitive cell, in our DFT code (144 atoms): 14 s on one H200.", "HISS in our DFT code: both charges' relaxations, the points of both curves, and the searches for lower electronic states (144 atoms): 170 s on one H100.", "HISS relaxation of the perfect supercell, and band edges in the primitive cell, in our DFT code (144 atoms): 24 s on one H200.", "r²SCAN in our DFT code: both charges' relaxations, the points of both curves, and the searches for lower electronic states (144 atoms): 934 s on 32 vCPUs (AMD EPYC 9755).", "r²SCAN relaxation of the perfect supercell, and band edges in the primitive cell, in our DFT code (144 atoms): 10 s on 32 vCPUs (AMD EPYC)."]}